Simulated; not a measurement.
{"material": "amorphous Al₃₀Mg₂₈Si₂₇Zr₁₅ oxynitride with 50% N", "family": "silicate glasses and oxynitrides", "design": {"base": "Al", "second": "Si", "second_percent": 27, "third": "Zr", "third_percent": 15, "fourth": "Mg", "fourth_percent": 28, "nitrogen": 50}, "nominal_atomic_percent": {"Al": 13.3, "Mg": 12.41, "N": 27.84, "O": 27.84, "Si": 11.97, "Zr": 6.65}, "method": "One cell of this glass, which learned potentials quenched from the melt and DFT then relaxed. One cell's values scatter about the glass's. Springs kept the hot anions from pairing. So fast a quench leaves more disorder than a real glass has, and the composition may really crystallise or unmix. VASP then calculated the cells in r²SCAN+rVV10 at one k-point, without spin. A cell counts as relaxed if no force is over 0.15 eV/Å. A learned potential proposes how the ions follow a strain or a field, and directions in which it slides are pinned. That can leave one cell's modulus a fifth too high. The moduli are Voigt's averages, an upper bound. Neighbours are counted within 1.32 times the cation's usual distance to its three nearest anions, and their means are over the cations. The mean bond length averages each kind of bond's median. The formation energy is from the elements' crystals and molecules, whose runs had their own cutoff and k-meshes, with no correction. The electrons' responses are plain r²SCAN's. The spectrum is of independent electrons on a finer mesh, with the empty bands raised by HSE06's shift. Tauc's line is fitted where α is 30,000 to 200,000 per cm, and no gap is given where it ends well below the cells' lowest transitions. The index is at 633 nm, from ε∞ in a finite field, with that spectrum's dispersion.", "check_against_measurements": {"summary": "Against measurements on dense films and bulk glasses of oxides and oxynitrides, this method's mean error, and its root-mean-square error in a change, were: density 1% low and 5% (45 cases); Young's modulus 18% low and 21% (29 cases); index 1% high and 3% (34 cases); dielectric constant κ 3% low and 37% (76 cases); Tauc gap 13% low and 23% (31 cases, and 1 with no value). Over amorphous materials of all sorts, they were 1% high and 2% for 50 bond lengths, and 1% high and 13% for 53 coordination numbers. No formation energy or thermal conductivity was compared.", "properties": {"density": {"bar": "met", "least_change_taken_as_resolved": "12%"}, "Young's modulus": {"bar": "missed, with an error in a change of 21% (23% among films), against a bar of 11% and 64% for predicting no change", "least_change_taken_as_resolved": "26%"}, "refractive index": {"bar": "missed, with an error in a change of 4.1% among films, against a bar of 3.5% and 19% for predicting no change", "least_change_taken_as_resolved": "7%"}, "dielectric constant κ": {"bar": "missed, with an error in a change of 37% (45% among films), against a bar of 15% and 90% for predicting no change", "least_change_taken_as_resolved": "57%"}, "Tauc gap": {"bar": "missed, with an error in a change of 23%, against a bar of 9% and 39% for predicting no change", "least_change_taken_as_resolved": "26%"}, "mean bond length": {"bar": "missed, with an error in a change of 2.7% among films, against a bar of 2% and 22% for predicting no change", "least_change_taken_as_resolved": "4%"}, "mean coordination number": {"bar": "missed, with an error in a change of 13% (15% among films), against a bar of 10% and 69% for predicting no change", "least_change_taken_as_resolved": "17%"}}}, "atoms_in_the_cell": {"Al": 13, "Mg": 12, "N": 27, "O": 27, "Si": 11, "Zr": 7}, "density_g_per_cm3": 3.478, "youngs_modulus_gpa": 153.923, "mean_coordination": 4.488, "mean_bond_length_angstrom": 1.947, "formation_energy_ev_per_atom": -2.185, "static_dielectric_constant": 12.002, "refractive_index": 1.999, "tauc_gap_ev": 3.894, "bulk_modulus_gpa": 135.267, "shear_modulus_gpa": 58.734, "electronic_dielectric_constant": 3.852, "hse06_gap_between_levels_at_gamma_ev": 3.969, "failures": [], "structure_from_the_learned_potential": {"cubic_cell_side_angstrom": 10.464, "positions_angstrom": {"Al": [[7.463, 9.76, 10.281], [5.062, 5.221, 6.457], [8.894, 5.696, 0.553], [7.612, 3.688, 2.305], [4.154, 7.035, 0.864], [8.742, 6.338, 3.739], [2.042, 2.715, 2.528], [9.456, 9.031, 8.114], [3.725, 5.849, 8.584], [0.943, 1.516, 5.33], [5.244, 3.851, 9.176], [6.534, 6.125, 9.14], [0.73, 6.78, 9.351]], "Mg": [[9.634, 8.726, 1.156], [2.889, 5.28, 4.022], [9.034, 6.303, 7.053], [6.915, 7.425, 1.789], [3.686, 7.601, 6.144], [5.757, 8.157, 4.057], [9.115, 9.046, 5.107], [0.772, 1.085, 8.578], [4.242, 9.901, 2.422], [0.524, 3.468, 0.267], [6.553, 8.367, 7.49], [0.585, 3.911, 6.571]], "N": [[4.817, 5.645, 10.102], [5.962, 4.22, 2.805], [10.01, 2.694, 5.098], [6.995, 6.636, 3.688], [3.141, 9.636, 6.958], [5.494, 2.939, 0.224], [4.935, 6.755, 7.541], [7.349, 1.038, 0.354], [3.509, 3.353, 3.374], [4.45, 0.416, 0.395], [9.633, 7.002, 5.175], [8.237, 9.561, 6.864], [6.305, 4.211, 5.45], [5.782, 1.174, 2.622], [0.602, 3.893, 2.51], [2.013, 0.086, 9.922], [7.642, 1.796, 7.692], [3.064, 5.828, 1.733], [2.195, 9.589, 2.187], [4.548, 6.122, 4.824], [1.667, 2.229, 6.939], [5.64, 10.19, 7.057], [0.842, 10.078, 5.031], [4.076, 4.028, 7.677], [4.144, 1.681, 5.868], [2.513, 2.7, 0.712], [0.122, 5.459, 10.436]], "O": [[8.678, 2.281, 2.778], [4.439, 9.564, 4.581], [10.004, 2.292, 9.559], [8.704, 4.532, 3.59], [6.114, 9.015, 9.431], [1.68, 7.769, 6.069], [1.397, 6.849, 3.627], [0.904, 8.021, 0.343], [7.441, 9.357, 4.081], [9.353, 6.741, 2.058], [0.5, 9.859, 7.601], [2.117, 6.26, 8.549], [5.064, 8.039, 2.043], [7.557, 6.883, 7.983], [1.464, 5.264, 5.538], [3.389, 8.345, 10.349], [9.27, 4.402, 7.142], [7.157, 1.323, 5.206], [10.152, 7.43, 8.155], [7.45, 6.553, 0.161], [1.414, 1.379, 3.487], [7.702, 9.154, 1.472], [6.873, 4.343, 8.734], [3.703, 1.614, 8.701], [9.099, 9.434, 9.768], [9.976, 9.979, 2.713], [8.343, 4.036, 0.773]], "Si": [[9.834, 3.288, 3.538], [1.051, 10.2, 3.268], [7.2, 0.446, 6.701], [2.079, 9.218, 0.526], [4.334, 10.434, 5.993], [0.819, 6.702, 5.134], [3.351, 2.445, 7.222], [1.539, 9.385, 6.439], [5.977, 5.379, 4.126], [5.759, 1.406, 0.873], [3.094, 1.355, 10.337]], "Zr": [[8.033, 2.595, 9.552], [4.306, 9.817, 8.912], [4.274, 4.12, 1.484], [8.051, 3.162, 6.187], [5.222, 2.511, 4.227], [7.739, 0.317, 2.817], [1.067, 5.973, 1.802]]}}, "structure_relaxed_by_dft": {"cubic_cell_side_angstrom": 10.464, "positions_angstrom": {"Al": [[7.484, 9.768, 10.286], [5.071, 5.211, 6.475], [8.879, 5.701, 0.537], [7.609, 3.694, 2.314], [4.139, 7.023, 0.863], [8.735, 6.337, 3.73], [2.032, 2.723, 2.526], [9.468, 9.026, 8.12], [3.727, 5.843, 8.602], [0.947, 1.518, 5.332], [5.24, 3.858, 9.179], [6.517, 6.137, 9.111], [0.728, 6.785, 9.354]], "Mg": [[9.634, 8.729, 1.174], [2.895, 5.298, 4.014], [9.044, 6.291, 7.049], [6.904, 7.437, 1.775], [3.678, 7.574, 6.199], [5.737, 8.153, 4.06], [9.114, 9.039, 5.106], [0.753, 1.076, 8.583], [4.248, 9.896, 2.419], [0.511, 3.456, 0.269], [6.573, 8.38, 7.485], [0.594, 3.909, 6.586]], "N": [[4.816, 5.628, 10.12], [5.953, 4.207, 2.824], [10.018, 2.697, 5.101], [6.987, 6.631, 3.664], [3.161, 9.614, 6.946], [5.494, 2.941, 0.216], [4.961, 6.743, 7.579], [7.344, 1.048, 0.329], [3.497, 3.356, 3.375], [4.449, 0.411, 0.391], [9.63, 6.999, 5.168], [8.257, 9.569, 6.87], [6.304, 4.215, 5.459], [5.78, 1.184, 2.608], [0.591, 3.898, 2.5], [2.01, 0.082, 9.92], [7.643, 1.809, 7.678], [3.052, 5.817, 1.739], [2.195, 9.59, 2.183], [4.554, 6.133, 4.849], [1.665, 2.213, 6.951], [5.656, 10.194, 7.049], [0.862, 10.078, 5.031], [4.067, 4.031, 7.686], [4.148, 1.692, 5.881], [2.51, 2.695, 0.716], [0.11, 5.451, 10.423]], "O": [[8.672, 2.284, 2.778], [4.461, 9.616, 4.551], [9.997, 2.289, 9.557], [8.701, 4.533, 3.601], [6.132, 9.038, 9.427], [1.679, 7.764, 6.066], [1.396, 6.845, 3.62], [0.9, 8.016, 0.349], [7.436, 9.339, 4.092], [9.347, 6.742, 2.049], [0.512, 9.85, 7.6], [2.128, 6.289, 8.562], [5.05, 8.031, 2.037], [7.562, 6.884, 7.957], [1.464, 5.262, 5.54], [3.389, 8.345, 10.353], [9.275, 4.389, 7.162], [7.19, 1.31, 5.19], [10.153, 7.422, 8.152], [7.441, 6.569, 0.136], [1.404, 1.386, 3.48], [7.7, 9.165, 1.48], [6.863, 4.349, 8.722], [3.711, 1.607, 8.703], [9.117, 9.433, 9.777], [9.971, 9.974, 2.734], [8.322, 4.048, 0.775]], "Si": [[9.834, 3.285, 3.538], [1.057, 10.203, 3.27], [7.22, 0.448, 6.696], [2.075, 9.218, 0.524], [4.349, 10.442, 5.989], [0.816, 6.699, 5.13], [3.347, 2.447, 7.232], [1.552, 9.382, 6.436], [5.978, 5.379, 4.135], [5.76, 1.406, 0.864], [3.087, 1.348, 10.338]], "Zr": [[8.024, 2.613, 9.55], [4.325, 9.815, 8.911], [4.281, 4.116, 1.469], [8.058, 3.167, 6.178], [5.191, 2.513, 4.212], [7.733, 0.317, 2.85], [1.056, 5.967, 1.796]]}}, "run_times": ["melt and quench on the learned potential PET-MAD-S 1.6 (with VASP's single points, to correct its pressure), 6 runs (97 to 104 atoms): 5,658 to 6,115 s each on 4 vCPUs (AMD EPYC).", "r²SCAN+rVV10 relaxation in VASP, 6 runs (97 to 104 atoms): 170 to 425 s each on 16 vCPUs (AMD EPYC, Intel Xeon).", "r²SCAN response to a field in VASP, 4 runs (97 atoms): 856 to 1,308 s each on 16 vCPUs (AMD EPYC).", "r²SCAN+rVV10 force constants in VASP, 4 runs (97 atoms): 356 to 415 s each on 16 vCPUs (AMD EPYC).", "r²SCAN+rVV10 elastic constants in VASP, 6 runs (97 to 104 atoms): 420 to 968 s each on 16 vCPUs (AMD EPYC, Intel Xeon).", "HSE06 levels in VASP, 4 runs (97 atoms): 99 to 219 s each on 16 vCPUs (AMD EPYC).", "r²SCAN optical spectrum in VASP, 4 runs (97 atoms): 325 to 654 s each on 16 vCPUs (AMD EPYC, Intel Xeon)."]}